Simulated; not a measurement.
{"formula": "MnTeO4", "space_group": "P2/c", "property": "Bader charges", "method": {"name": "r²SCAN+U (U = 1.7 eV on Mn), with Bader's analysis of the density", "program": "our DFT code", "known_error": "In our tests on over 100 crystals, our DFT code's and VASP's mean charges of an element differed by 0.01 e in the median, and by about 0.3 e at most, in perchlorates, where our DFT code's match a calculation with all the electrons."}, "notes": ["A Bader charge is not an oxidation state: in a salt it's usually smaller, and in an alloy it also counts how the atoms share the space.", "Our own script averages the atoms' charges, and gives any maximum of the density on a bond between two like atoms of a non-metal or metalloid to those atoms.", "The values leave out spin–orbit coupling.", "The remaining notes are on the crystal's structure and ground state.", "In our tests on oxides of divalent Mn or Ni, the gap in r²SCAN with a U was mostly too narrow, by up to 1.8 eV.", "r²SCAN+U can choose the wrong magnetic order, or give one to a crystal that really has none."], "values": {"mean_charges_e": {"Mn": 1.63, "Te": 3.36, "O": -1.25}, "mean_basin_volumes_Å3": {"Mn": 9.7, "Te": 9.0, "O": 13.0}}, "structure": {"cell": {"a": 4.849, "b": 5.718, "c": 5.123, "beta": 93.62}, "sites": [["Mn", "2e", 0, 0.1578, 0.25], ["Te", "2f", 0.5, 0.6615, 0.25], ["O", "4g", 0.2449, 0.1283, 0.602], ["O", "4g", 0.2881, 0.3974, 0.0619]], "relaxed_in": "r²SCAN+U (U = 1.7 eV on Mn)", "starting_structure": "a calculated one from the Open Quantum Materials Database"}, "ground_state": {"method": "r²SCAN+U", "program": "our DFT code", "energy_above_hull_meV_per_atom": 24, "magnetic_order": "antiferromagnetic"}, "run_times": {"this_property": ["Our DFT code, r²SCAN+U single point with Bader charges (12 atoms, 300 k-points, spin-polarised): 43 s on 16 vCPUs (AMD EPYC)."]}}